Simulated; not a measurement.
{"formula": "ScF3", "space_group": "Pm-3m", "property": "point defect", "of": {"defect": "O on F's site"}, "method": {"name": "DD-RSH-CAM supercell at one k-point, with the atoms held where r²SCAN left them after a search in PBEsol, and corrected for its size", "program": "VASP 6.6.1, with our DFT code for the band gap and the permittivities, and pydefect 0.10.1 for the correction", "known_error": "Four deep acceptors' levels were 0.4 to 1.2 eV deeper than measured."}, "notes": ["The remaining notes are on the crystal's structure and ground state.", "The gap of a halide in r²SCAN is typically 25 to 35% too narrow, by our tests."], "caution": "Some of these results are doubtful; see the notes after them.", "values": {"stable_charges": null, "transition_levels": null}, "structure": {"cell": {"a": 4.03}, "sites": [["Sc", "1a", 0, 0, 0], ["F", "3d", 0.5, 0, 0]], "relaxed_in": "r²SCAN", "starting_structure": "a calculated one from the Materials Project"}, "ground_state": {"method": "r²SCAN", "program": "our DFT code", "energy_above_hull_meV_per_atom": 0, "magnetic_order": "none"}, "notes_on_the_results": {"notes": ["Charges from +3 to −1 were calculated, in a supercell of 48 atoms whose images lie 9.9 Å apart. There, at one mean-value k-point, away from Γ, VASP relaxed 16 defect structures with PBEsol, and then, with r²SCAN, the best at each charge that the defect held. A relaxation stops, often at its first step in the second functional, once it is predicted to gain under 4 meV more in the first or 8 meV in the second, and that gain is counted. One that runs out of steps may have up to 50 meV left. The size correction (after Kumagai and Oba) uses a static permittivity of 7.4.", "VASP then ran DD-RSH-CAM on five of the defect's structures and on the perfect cell, with the atoms held. Those are the states that were stable in r²SCAN or might become so, and the hybrid hasn't tested any other charge. The valence-band top is the perfect cell's highest level, moved by r²SCAN's step from its k-point to the true top, and the gap of 14.1 eV is DD-RSH-CAM's by our DFT code. DD-RSH-CAM's share of exact exchange falls from 100% at short range to 47% at long range, which is the inverse of the crystal's electronic permittivity, and is half way between at 0.4 Å.", "Its levels in DD-RSH-CAM aren't settled, since not every run finished soundly.", "Counting from the valence-band top, the study from r²SCAN's energies, in HSE06's gap of 8.8 eV, has (+2/+1) at 0.93 eV; (+1/0) at 2.06 eV; (0/−1) at 4.15 eV. That puts (+2/+1) 7.87 eV, (+1/0) 6.74 eV and (0/−1) 4.65 eV below HSE06's conduction-band bottom.", "These further numbers aren't settled. By DD-RSH-CAM's own states, at +2, +1, 0 and −1, (+2/+1) lies 3.06 eV above the valence-band top, (+1/0) lies 5.52 eV above the valence-band top and (0/−1) lies 5.86 eV below the conduction-band bottom.", "The remaining notes are on the crystal's structure and ground state.", "The crystal's relaxation began in space group R32 with 4 atoms in the primitive cell, and ended within 0.03 Å of the higher symmetry of space group Pm-3m."]}, "run_times": {"this_property": ["Our DFT code, r²SCAN DFPT permittivity and Born charges with their ground state (4 atoms, 128 k-points, further k-points of its own for the field's response): 8 s on 4 vCPUs (AMD EPYC).", "Our DFT code, RPA@r²SCAN dielectric matrix at one q-point with its ground state (4 atoms, 2×2×2 k-mesh, 588 empty bands, 150 eV screening cutoff): 5 s on 4 vCPUs (Intel Xeon).", "Our DFT code, DD-RSH-CAM single point (4 atoms, 5×5×5 k-mesh): 6 s on 16 vCPUs (AMD EPYC).", "Our DFT code, DD-RSH-CAM's screened stand-in single point with band energies (4 atoms, 5×5×5 k-mesh, bands at 1 k-point): 9 s on 16 vCPUs (AMD EPYC).", "Our DFT code, r²SCAN single point (4 atoms, 128 k-points): 5 s on 4 vCPUs (AMD EPYC).", "Our DFT code, HSE06 single point with band energies (4 atoms, 5×5×5 k-mesh, bands at 1 k-point): 17 s on 16 vCPUs (AMD EPYC).", "Our DFT code, r²SCAN single point with band energies (4 atoms, 7×7×7 k-mesh, bands at 4 k-points): 3 s on 4 vCPUs (AMD EPYC).", "Our DFT code, r²SCAN DFPT Γ-point phonons, permittivity and Born charges with their ground state (4 atoms, 128 k-points, further k-points of its own for the field's response): 9 s on 4 vCPUs (AMD EPYC).", "pydefect, finite-size charge corrections, 21 runs: 2 to 3 s each on 4 vCPUs (AMD EPYC), summing to 55 s.", "Its runs, timed or not, include those on the perfect crystal, and the semilocal search for the defect's structures."]}}